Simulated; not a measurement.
{"step": "I2* → 2 I*", "face": "CsCl-type RuSi(110)", "about": "Part of a network of reactions for the thermal atomic layer deposition of RuSi on itself. The slab was cut from the crystal at rev-vdW-DF2's lattice (a = 2.931 Å), and is 6.3 Å thick, with its lowest 50% of atoms held and Ru and Si outermost. In rev-vdW-DF2 it had the lowest surface energy of 8 endings of 5 low-index faces that aren't polar, each in its smallest cell, at chemical potentials midway between those of the film's equilibria with its two neighbouring solids. In rev-vdW-DF2's tests of this slab with Cl, CO and an adatom, a finer k-mesh than the energies' moved an energy of adsorption by up to 0.03 eV (1.5%), a wider cell (where the site was the same) by 0.02 eV (1.1%), and more held layers by 0.04 eV (2.2%), where the percentages are of those energies' mean size. The film is taken to be this form of the crystal, though it may grow in another, or be amorphous.", "method": "Plane-wave PAW DFT in our DFT code. rev-vdW-DF2 made the structures and vibrations, from starts that learned potentials proposed, and r²SCAN+rVV10, optB88-vdW and RPBE are single points on those structures. optB88-vdW is close kin to rev-vdW-DF2, so their agreement shows little, and RPBE has no dispersion, so it binds large fragments too weakly. A star marks what is adsorbed. Each fragment is alone in its cell on a clean face, where a film that grows is crowded and rough. Energies are electronic, with no zero-point energy unless they say so. The slab is Ru32Si32, with its lowest 32 atoms held, in a cell of 0.97 nm² by 25 Å, with a dipole correction. Its k-mesh is 2×2 shifted for structures and 3×3 for energies, which are extrapolated from a Gaussian smearing of 0.2 eV. Each energy had a search for lower electronic states. rev-vdW-DF2's also tested for a magnet, and the other methods have spin only where it found one. Wavenumbers are with the slab held still, so by the reduced mass the stretch of a bond to one of its atoms is too low, by up to about half where that atom is much the lighter. Reactants and products are each at their lowest found, and apart, from runs that aren't among those timed here. Free molecules and solids were relaxed in rev-vdW-DF2 too, in cells and meshes of their own, and each method has one cutoff for them and the slab. Atoms count as bonded within 1.22 times the sum of their covalent radii plus 0.1 Å, and hollows of different stacking aren't told apart.", "search": "The learned potential PET-MAD began 18 scans and 40 guesses with the bonds half made, and refined the lowest, which it also tried at 24 other places. Another learned potential climbed from 32 copies of the lowest tops. DFT tried 1 of the lowest paths, and a lower one may exist. Moves between sites and conformers are taken to be faster than the step. One calculator jumped between all these structures, which is the likely cause of any warning on its trajectory's energy.", "known_errors": ["Against 15 barriers of small molecules on Ru, Rh, Ir and NiAl, derived from measurements (three are those of functionals that match molecular beams, one of them RPBE), the mean absolute error was 0.41 eV (46% of the mean size) in rev-vdW-DF2, 0.50 (55%) in r²SCAN+rVV10, 0.35 (39%) in optB88-vdW and 0.16 (18%) in RPBE. On average rev-vdW-DF2 put the 7 from the gas 0.56 eV (77%) too low, the 5 splittings on the surface 0.29 eV (31%) too low and the 3 recombinations 0.28 eV (22%) too high. In rev-vdW-DF2, 29 differences between them of over 0.2 eV (0.87 on average) were 58% off, and 86% had the right sign. So rev-vdW-DF2 missed our pass mark (0.2 eV and 25%, with differences under 50% off and 85% right in sign). RPBE met it. Trends between faces are barely tested. No measured case had a halogen, a precursor or a large ligand, or was on Mo or a silicide.", "A random 162 steps were searched again on PET-MAD alone, about three times as hard and from another seed. In rev-vdW-DF2 its top was over 0.1 eV lower (about 14% of a typical barrier) in 24, and that much higher in 11. Only 10 of the lower ones were converged saddles that lead to the products, and those were at most 0.5 eV lower.", "As a test of the program alone, VASP made r²SCAN+rVV10 single points on the same structures for 1099 steps of smaller fragments without spin. Its barriers differed from our DFT code's by a mean 0.004 eV (0.6% of their mean size), and by at most 0.03."], "outcome": "On the lowest proposed path DFT found no saddle, and its start relaxed straight to the products. The top is no stationary point: DFT relaxed it with its reacting coordinates held where PET-MAD's path was highest, and with springs on any other bond within the adsorbate that was about to part. Its distances from the slab were held too, as a first relaxation slid away from that point or was otherwise unsound.", "top_above_the_free_molecule_eV": {"rev-vdW-DF2": -1.22, "r²SCAN+rVV10": -1.26, "optB88-vdW": -1.22, "RPBE": -0.65, "range": "0.61 eV, 56% of their mean size (0.04 eV without RPBE)", "signs": "agree"}, "rates": {"about": "By transition-state theory, at kT/h over the highest in free energy of the top and the two sides, with no tunnelling, diffusion or count of equivalent paths. Where two fragments meet, a constant is per site, and is to be multiplied by both coverages. The adsorbate's atoms vibrate harmonically on a rigid slab, with imaginary modes and those under 50 cm⁻¹ raised to that, which understates the entropy of what is loosely bound.", "°C": [200, 300, 400], "backward": {"rev-vdW-DF2_zero_point_change_to_the_top_eV": -0.01, "rev-vdW-DF2_prefactor_over_the_top_at_300_°C_per_s": "2.3e+12", "log10_rate_constant_per_s": {"rev-vdW-DF2": [-8.9, -5.2, -2.6], "r²SCAN+rVV10": [-11.2, -7.1, -4.2], "optB88-vdW": [-8.1, -4.5, -2.0], "RPBE": [-4.4, -1.5, 0.6], "range": [6.8, 5.6, 4.8], "range_without_RPBE": [3.1, 2.6, 2.2]}}}, "in_rev-vdW-DF2": {"apart": {"I*": "I to 2 Ru"}, "along_the_path": {"top": {"eV_against_the_top_on_the_structures_mesh": 0.0, "parting_I1–I2_Å": 3.03, "bonded": "I to 2 Ru and 1 Si"}, "after": {"eV_against_the_top_on_the_structures_mesh": -1.9, "parting_I1–I2_Å": 4.23, "bonded": "I to 2 Ru (×2)"}}, "at_the_top": {"bonds_to_the_slab_Å": {"I2–Ru(s)": [2.88, 2.9], "I2–Si(s)": [3.05]}, "own_bonds_Å": {"I1–I2": 3.03}, "bader_charge_e": -0.27, "bader_charges_e": {"I1": -0.24, "I2": -0.03}, "work_function_eV": {"clean": 5.14, "with_it": 6.16}, "d_band_centre_of_the_bonded_atoms_when_clean_eV": -1.33, "largest_move_of_a_slab_atom_Å": 0.09, "wavenumbers_cm-1": "3i 5 20 60 67 115", "structure_Å": "I1 0.00 0.00 5.38; I2 0.50 0.06 2.39; Si(s) 2.02 -0.97 -0.04; Ru(s) -0.55 -0.92 -0.10; Ru(s) 1.11 1.42 -0.10"}}, "notes": ["I2* has no energy, as it relaxed to 2 I*.", "No barrier was sought between the gas and its adsorbed state."], "run_times": ["a search for a fragment's poses with the learned potential PET-MAD (66 atoms): 136 s on 16 vCPUs (AMD EPYC).", "a search for a step's saddles with the learned potential PET-MAD (66 atoms): 1,445 s on 16 vCPUs (AMD EPYC).", "rev-vdW-DF2 search for a saddle and its ends in our DFT code, with the learned potential PET-MAD choosing the steps (66 atoms): 1,062 s on 16 vCPUs (AMD EPYC).", "rev-vdW-DF2 relaxation of a slab in our DFT code (64 atoms): 22 s on 16 vCPUs (AMD EPYC).", "rev-vdW-DF2 single point on a slab in our DFT code, with a search for lower electronic states, 3 runs (64 to 66 atoms): 13 to 314 s each on 16 vCPUs (AMD EPYC, Intel Xeon).", "r²SCAN+rVV10 single point on a slab in our DFT code, with a search for lower electronic states, 2 runs (64 to 66 atoms): 79 to 168 s each on 16 vCPUs (AMD EPYC, Intel Xeon).", "optB88-vdW single point on a slab in our DFT code, with a search for lower electronic states, 2 runs (64 to 66 atoms): 22 to 47 s each on 16 vCPUs (AMD EPYC, Intel Xeon).", "RPBE single point on a slab in our DFT code, with a search for lower electronic states, 2 runs (64 to 66 atoms): 19 to 33 s each on 16 vCPUs (AMD EPYC).", "searches for saddles and their ends with a learned potential, and not DFT (66 atoms): 75 s on one shared H100.", "rev-vdW-DF2 relaxation of a held top in our DFT code, with the learned potential PET-MAD choosing the steps (66 atoms): 81 s on 16 vCPUs (Intel Xeon).", "rev-vdW-DF2 force constants of an adsorbate by finite differences in our DFT code (66 atoms): 128 s on 16 vCPUs (AMD EPYC)."]}